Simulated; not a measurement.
{"formula": "NH4Sn(HPO4)F", "space_group": "Pnma", "property": "band gap", "method": {"name": "HSE06, without phonons or spin–orbit coupling, but for the values that name the coupling", "program": "dft", "known_error": "In our tests on 150 semiconductors to which it gave 1 to 4 eV, HSE06 missed the measured gap by 0.3 eV on average, and was up to about 1 eV too narrow in ionic ones."}, "notes": ["The change that spin–orbit coupling makes to the gap is from HSE06 made self-consistent with it.", "Coordinates of k are in the reciprocal axes of the conventional cell."], "values": {"band_gap_eV": 3.68, "gap_type": "indirect", "valence_top_at": "zone-boundary point k = (0, 0.5, 0)", "conduction_bottom_at": "Γ", "least_direct_gap_eV": 4.04, "least_direct_gap_at": "Γ", "band_gap_with_spin_orbit_eV": 3.67, "least_direct_gap_with_spin_orbit_eV": 4.03}, "structure": {"cell": {"a": 6.648, "b": 5.277, "c": 14.779}, "sites": [["N", "4c", 0.2024, 0.25, 0.0011], ["H", "4c", 0.0689, 0.25, 0.0365], ["H", "4c", 0.3202, 0.25, 0.0458], ["H", "4c", 0.4541, 0.25, 0.6685], ["H", "8d", 0.2116, 0.0903, 0.9619], ["Sn", "4c", 0.1491, 0.25, 0.2993], ["P", "4c", 0.1246, 0.25, 0.6617], ["O", "4c", 0.1377, 0.25, 0.7646], ["O", "4c", 0.3444, 0.25, 0.6211], ["O", "8d", 0.0186, 0.014, 0.6233], ["F", "4c", 0.3354, 0.25, 0.4105]], "relaxed_in": "r²SCAN+rVV10", "starting_structure": "a measured one from the Crystallography Open Database"}, "ground_state": {"method": "r²SCAN+rVV10", "program": "dft", "energy_above_hull_meV_per_atom": 0, "band_gap_eV": 3.1, "band_gap_with_spin_orbit_eV": 3.09, "magnetic_order": "none"}, "run_times": {"this_property": ["HSE06 single point with band energies (52 atoms, 12 k-points, bands at 4 k-points): 64 s on 16 vCPUs (Intel Xeon).", "HSE06 single point (52 atoms, 8 k-points): 17 s on 16 vCPUs (AMD EPYC).", "HSE06+SOC single point (52 atoms, 8 k-points): 1.9 min on 16 vCPUs (AMD EPYC).", "Together these used 51 vCPU-minutes."]}}